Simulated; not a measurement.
{"series": "Responses to fields and strains: ZnO with 2n Li on cation sites and n anion vacancies, in a cell of 48 formula units, stress-free", "what_changes": "the number n", "about": "These values are gathered from the members' own records, and the series may have further members that aren't given here. A pair of members is compared in the methods that have both. The methods disagree on it if two put it in opposite orders, each by more than any stated margin, and it's otherwise too close to tell if one is within that margin. Signs are counted likewise. A percentage is null where the mean size is within the margin. Agreement between methods doesn't show that they're right.", "quantities": [{"quantity": "the wurtzite phase's static permittivity along c", "methods_and_checks": ["DFT, for one domain at 0 K, from structures that the learned potential PET-MAD proposed. Each functional has its own relaxations. Against measurements, the static permittivity of stress-free cells in r²SCAN+rVV10 had errors of +12 to +18% (2 values) in ZnO and its alloys."], "members": [{"member": "n = 0 (Zn48O48)", "r²SCAN+rVV10": 9.52, "r²SCAN": 9.65, "PBEsol": 10.86, "LDA": 10.11, "HSE06": 9.04}, {"member": "n = 1 (Zn46Li2O47)", "r²SCAN+rVV10": 9.43, "r²SCAN": 9.53, "PBEsol": 10.61, "LDA": 9.94, "HSE06": 8.97}, {"member": "n = 2 (Zn44Li4O46)", "r²SCAN+rVV10": 9.19, "r²SCAN": 9.25, "PBEsol": 10.32, "LDA": 9.71, "HSE06": 8.57}], "agreement": {"margin": 0.05, "all methods": {"on_each_member's_sign": {"agree": 3, "disagree": 0}, "on_each_pair's_order": {"agree": 3, "disagree": 0}}, "r²SCAN against r²SCAN+rVV10": {"on_each_member's_sign": {"agree": 3, "disagree": 0}, "on_each_pair's_order": {"agree": 3, "disagree": 0}, "mean_difference": 0.0967, "mean_absolute_difference_as_percent_of_the_mean_size": 1.0, "mean_absolute_difference_in_changes_between_members_as_percent_of_their_mean_size": 21.2}, "PBEsol against r²SCAN+rVV10": {"on_each_member's_sign": {"agree": 3, "disagree": 0}, "on_each_pair's_order": {"agree": 3, "disagree": 0}, "mean_difference": 1.22, "mean_absolute_difference_as_percent_of_the_mean_size": 13.0, "mean_absolute_difference_in_changes_between_members_as_percent_of_their_mean_size": 63.6}, "LDA against r²SCAN+rVV10": {"on_each_member's_sign": {"agree": 3, "disagree": 0}, "on_each_pair's_order": {"agree": 3, "disagree": 0}, "mean_difference": 0.54, "mean_absolute_difference_as_percent_of_the_mean_size": 5.8, "mean_absolute_difference_in_changes_between_members_as_percent_of_their_mean_size": 24.2}, "HSE06 against r²SCAN+rVV10": {"on_each_member's_sign": {"agree": 3, "disagree": 0}, "on_each_pair's_order": {"agree": 3, "disagree": 0}, "mean_difference": -0.52, "mean_absolute_difference_as_percent_of_the_mean_size": 5.5, "mean_absolute_difference_in_changes_between_members_as_percent_of_their_mean_size": 48.5}}}, {"quantity": "the wurtzite phase's e33, in C/m²", "methods_and_checks": ["DFT, for one domain at 0 K, from structures that the learned potential PET-MAD proposed. Each functional has its own relaxations. Against measurements, the constants e of stress-free cells in r²SCAN+rVV10 had errors of +9 to +43% (3 values) in ZnO and its alloys."], "members": [{"member": "n = 0 (Zn48O48)", "r²SCAN+rVV10": 1.33, "r²SCAN": 1.26, "PBEsol": 1.25, "LDA": 1.32, "HSE06": 1.16}, {"member": "n = 1 (Zn46Li2O47)", "r²SCAN+rVV10": 1.28, "r²SCAN": 1.22, "PBEsol": 1.2, "LDA": 1.27, "HSE06": 1.13}, {"member": "n = 2 (Zn44Li4O46)", "r²SCAN+rVV10": 1.31, "r²SCAN": 1.25, "PBEsol": 1.23, "LDA": 1.3, "HSE06": 1.13}], "agreement": {"margin": 0.015, "all methods": {"on_each_member's_sign": {"agree": 3, "disagree": 0}, "on_each_pair's_order": {"agree": 1, "disagree": 0, "too_close_to_tell": 2}}, "r²SCAN against r²SCAN+rVV10": {"on_each_member's_sign": {"agree": 3, "disagree": 0}, "on_each_pair's_order": {"agree": 2, "disagree": 0, "too_close_to_tell": 1}, "mean_difference": -0.0633, "mean_absolute_difference_as_percent_of_the_mean_size": 4.8, "mean_absolute_difference_in_changes_between_members_as_percent_of_their_mean_size": 20.0}, "PBEsol against r²SCAN+rVV10": {"on_each_member's_sign": {"agree": 3, "disagree": 0}, "on_each_pair's_order": {"agree": 3, "disagree": 0}, "mean_difference": -0.08, "mean_absolute_difference_as_percent_of_the_mean_size": 6.1, "mean_absolute_difference_in_changes_between_members_as_percent_of_their_mean_size": 0.0}, "LDA against r²SCAN+rVV10": {"on_each_member's_sign": {"agree": 3, "disagree": 0}, "on_each_pair's_order": {"agree": 3, "disagree": 0}, "mean_difference": -0.01, "mean_absolute_difference_as_percent_of_the_mean_size": 0.8, "mean_absolute_difference_in_changes_between_members_as_percent_of_their_mean_size": 0.0}, "HSE06 against r²SCAN+rVV10": {"on_each_member's_sign": {"agree": 3, "disagree": 0}, "on_each_pair's_order": {"agree": 2, "disagree": 0, "too_close_to_tell": 1}, "mean_difference": -0.167, "mean_absolute_difference_as_percent_of_the_mean_size": 12.8, "mean_absolute_difference_in_changes_between_members_as_percent_of_their_mean_size": 60.0}}}, {"quantity": "the wurtzite phase's d33 with its plane clamped, in pm/V", "methods_and_checks": ["DFT, for one domain at 0 K, from structures that the learned potential PET-MAD proposed. Each functional has its own relaxations. Against measurements, the constants d of stress-free cells in r²SCAN+rVV10 had errors of +71 to +122% (2 values) in ZnO and its alloys."], "members": [{"member": "n = 0 (Zn48O48)", "r²SCAN+rVV10": 5.95, "r²SCAN": 5.71, "PBEsol": 5.75, "LDA": 5.51, "HSE06": 5.3}, {"member": "n = 1 (Zn46Li2O47)", "r²SCAN+rVV10": 6.39, "r²SCAN": 6.12, "PBEsol": 6.14, "LDA": 5.9, "HSE06": 5.67}, {"member": "n = 2 (Zn44Li4O46)", "r²SCAN+rVV10": 7.06, "r²SCAN": 6.68, "PBEsol": 6.71, "LDA": 6.49, "HSE06": 6.03}], "agreement": {"margin": 0.05, "all methods": {"on_each_member's_sign": {"agree": 3, "disagree": 0}, "on_each_pair's_order": {"agree": 3, "disagree": 0}}, "r²SCAN against r²SCAN+rVV10": {"on_each_member's_sign": {"agree": 3, "disagree": 0}, "on_each_pair's_order": {"agree": 3, "disagree": 0}, "mean_difference": -0.297, "mean_absolute_difference_as_percent_of_the_mean_size": 4.6, "mean_absolute_difference_in_changes_between_members_as_percent_of_their_mean_size": 12.6}, "PBEsol against r²SCAN+rVV10": {"on_each_member's_sign": {"agree": 3, "disagree": 0}, "on_each_pair's_order": {"agree": 3, "disagree": 0}, "mean_difference": -0.267, "mean_absolute_difference_as_percent_of_the_mean_size": 4.1, "mean_absolute_difference_in_changes_between_members_as_percent_of_their_mean_size": 13.5}, "LDA against r²SCAN+rVV10": {"on_each_member's_sign": {"agree": 3, "disagree": 0}, "on_each_pair's_order": {"agree": 3, "disagree": 0}, "mean_difference": -0.5, "mean_absolute_difference_as_percent_of_the_mean_size": 7.7, "mean_absolute_difference_in_changes_between_members_as_percent_of_their_mean_size": 11.7}, "HSE06 against r²SCAN+rVV10": {"on_each_member's_sign": {"agree": 3, "disagree": 0}, "on_each_pair's_order": {"agree": 3, "disagree": 0}, "mean_difference": -0.8, "mean_absolute_difference_as_percent_of_the_mean_size": 12.4, "mean_absolute_difference_in_changes_between_members_as_percent_of_their_mean_size": 34.2}}}, {"quantity": "the wurtzite phase's thickness coupling kt², in %", "methods_and_checks": ["DFT, for one domain at 0 K, from structures that the learned potential PET-MAD proposed. Each functional has its own relaxations. This quantity wasn't checked against measurements in ZnO."], "members": [{"member": "n = 0 (Zn48O48)", "r²SCAN+rVV10": 8.6, "r²SCAN": 7.8, "PBEsol": 6.9, "LDA": 7.5, "HSE06": 7.1}, {"member": "n = 1 (Zn46Li2O47)", "r²SCAN+rVV10": 8.9, "r²SCAN": 8.1, "PBEsol": 7.3, "LDA": 7.8, "HSE06": 7.5}, {"member": "n = 2 (Zn44Li4O46)", "r²SCAN+rVV10": 10.2, "r²SCAN": 9.2, "PBEsol": 8.3, "LDA": 8.9, "HSE06": 8.2}], "agreement": {"margin": 0.15, "all methods": {"on_each_member's_sign": {"agree": 3, "disagree": 0}, "on_each_pair's_order": {"agree": 3, "disagree": 0}}, "r²SCAN against r²SCAN+rVV10": {"on_each_member's_sign": {"agree": 3, "disagree": 0}, "on_each_pair's_order": {"agree": 3, "disagree": 0}, "mean_difference": -0.867, "mean_absolute_difference_as_percent_of_the_mean_size": 9.4, "mean_absolute_difference_in_changes_between_members_as_percent_of_their_mean_size": 12.5}, "PBEsol against r²SCAN+rVV10": {"on_each_member's_sign": {"agree": 3, "disagree": 0}, "on_each_pair's_order": {"agree": 3, "disagree": 0}, "mean_difference": -1.73, "mean_absolute_difference_as_percent_of_the_mean_size": 18.8, "mean_absolute_difference_in_changes_between_members_as_percent_of_their_mean_size": 18.7}, "LDA against r²SCAN+rVV10": {"on_each_member's_sign": {"agree": 3, "disagree": 0}, "on_each_pair's_order": {"agree": 3, "disagree": 0}, "mean_difference": -1.17, "mean_absolute_difference_as_percent_of_the_mean_size": 12.6, "mean_absolute_difference_in_changes_between_members_as_percent_of_their_mean_size": 12.5}, "HSE06 against r²SCAN+rVV10": {"on_each_member's_sign": {"agree": 3, "disagree": 0}, "on_each_pair's_order": {"agree": 3, "disagree": 0}, "mean_difference": -1.63, "mean_absolute_difference_as_percent_of_the_mean_size": 17.7, "mean_absolute_difference_in_changes_between_members_as_percent_of_their_mean_size": 37.5}}}, {"quantity": "the wurtzite phase's C33, in GPa", "methods_and_checks": ["DFT, for one domain at 0 K, from structures that the learned potential PET-MAD proposed. Each functional has its own relaxations. Against measurements, the stiffness of stress-free cells in r²SCAN+rVV10 had errors of −19 to +14% (5 values) in ZnO and its alloys."], "members": [{"member": "n = 0 (Zn48O48)", "r²SCAN+rVV10": 223.0, "r²SCAN": 221.0, "PBEsol": 217.0, "LDA": 239.0, "HSE06": 219.0}, {"member": "n = 1 (Zn46Li2O47)", "r²SCAN+rVV10": 201.0, "r²SCAN": 200.0, "PBEsol": 196.0, "LDA": 215.0, "HSE06": 199.0}, {"member": "n = 2 (Zn44Li4O46)", "r²SCAN+rVV10": 186.0, "r²SCAN": 186.0, "PBEsol": 183.0, "LDA": 200.0, "HSE06": 188.0}], "agreement": {"margin": 1.5, "all methods": {"on_each_member's_sign": {"agree": 3, "disagree": 0}, "on_each_pair's_order": {"agree": 3, "disagree": 0}}, "r²SCAN against r²SCAN+rVV10": {"on_each_member's_sign": {"agree": 3, "disagree": 0}, "on_each_pair's_order": {"agree": 3, "disagree": 0}, "mean_difference": -1.0, "mean_absolute_difference_as_percent_of_the_mean_size": 0.5, "mean_absolute_difference_in_changes_between_members_as_percent_of_their_mean_size": 5.4}, "PBEsol against r²SCAN+rVV10": {"on_each_member's_sign": {"agree": 3, "disagree": 0}, "on_each_pair's_order": {"agree": 3, "disagree": 0}, "mean_difference": -4.67, "mean_absolute_difference_as_percent_of_the_mean_size": 2.3, "mean_absolute_difference_in_changes_between_members_as_percent_of_their_mean_size": 8.1}, "LDA against r²SCAN+rVV10": {"on_each_member's_sign": {"agree": 3, "disagree": 0}, "on_each_pair's_order": {"agree": 3, "disagree": 0}, "mean_difference": 14.7, "mean_absolute_difference_as_percent_of_the_mean_size": 7.2, "mean_absolute_difference_in_changes_between_members_as_percent_of_their_mean_size": 5.4}, "HSE06 against r²SCAN+rVV10": {"on_each_member's_sign": {"agree": 3, "disagree": 0}, "on_each_pair's_order": {"agree": 3, "disagree": 0}, "mean_difference": -1.33, "mean_absolute_difference_as_percent_of_the_mean_size": 1.3, "mean_absolute_difference_in_changes_between_members_as_percent_of_their_mean_size": 16.2}}}]}